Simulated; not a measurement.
{"formula": "K5OsO6", "space_group": "C2/m", "property": "electric field gradients and quadrupole couplings", "method": {"name": "r²SCAN", "program": "dft", "known_error": "These runs use the DFT code's usual PAW data, as the ground state did."}, "notes": ["The gradients are for atoms at rest. Vzz is the tensor's principal value of largest size. A coupling is the size of eQVzz/h, for the isotope's tabulated quadrupole moment Q (Stone, IAEA, INDC(NDS)-0833, 2021). A site's number counts its element's sites in the structure's order.", "Spin–orbit coupling is left out, which can move the gradients at and beside Os. In our tests it moved some heavy elements' by next to nothing, and Bi's in Bi₂Se₃ by over half.", "We haven't compared a gradient at Os with measurement, so the known error doesn't cover it.", "The gradients are those of the magnetic state, whose order, uneven filling of the orbitals or slight distortion can give a site a gradient or an asymmetry that the structure's symmetry forbids. Where it makes a site's atoms differ, the largest is given. An NQR line leaves out the hyperfine field of that order, which would split it.", "The gradient at Os depends on how its open d shell is filled, which spin–orbit coupling, left out here, can change. In our tests on four salts of Fe with nearly degenerate d orbitals, the splittings were mostly 1.6 to 3 times too large.", "The remaining notes are on the crystal's structure and ground state.", "The magnetic orders were compared without spin–orbit coupling, which is strong on Os, and can change which is lowest.", "r²SCAN can choose the wrong magnetic order, or give one to a crystal that really has none."], "caution": "Some of these results are doubtful; see the notes after them.", "values": {"sites": {"K1": {"Vzz_1e21_V_per_m2": -7.66, "asymmetry": 0.59, "isotope": "39K", "quadrupole_coupling_size_MHz": 11.2, "highest_NQR_line_MHz": 5.89}, "K2": {"Vzz_1e21_V_per_m2": -3.87, "asymmetry": 0.35, "isotope": "39K", "quadrupole_coupling_size_MHz": 5.65, "highest_NQR_line_MHz": 2.88}, "K3": {"Vzz_1e21_V_per_m2": 4.09, "asymmetry": 0.07, "isotope": "39K", "quadrupole_coupling_size_MHz": 5.96, "highest_NQR_line_MHz": 2.98}, "Os": {"Vzz_1e21_V_per_m2": 18.4, "asymmetry": 0.03, "Vzz_axis": "towards a neighbouring O", "isotope": "189Os", "quadrupole_coupling_size_MHz": 383, "highest_NQR_line_MHz": 191}, "O1": {"Vzz_1e21_V_per_m2": 2.69, "asymmetry": 0.06, "isotope": "17O", "quadrupole_coupling_size_MHz": 1.66, "highest_NQR_line_MHz": 0.498}, "O2": {"Vzz_1e21_V_per_m2": 6.05, "asymmetry": 0.95, "isotope": "17O", "quadrupole_coupling_size_MHz": 3.75, "highest_NQR_line_MHz": 0.999}}}, "structure": {"cell": {"a": 6.333, "b": 10.868, "c": 6.139, "beta": 110.22}, "sites": [["K", "2a", 0, 0, 0], ["K", "4g", 0, 0.33, 0], ["K", "4h", 0, 0.1661, 0.5], ["Os", "2d", 0, 0.5, 0.5], ["O", "4i", 0.322, 0, 0.6865], ["O", "8j", 0.1885, 0.3744, 0.6947]], "relaxed_in": "r²SCAN", "starting_structure": "a calculated one, made by putting other elements into a structure from the Materials Project or the Crystallography Open Database and relaxing it with the learned potential PET-OMat"}, "ground_state": {"method": "r²SCAN", "program": "dft", "energy_above_hull_meV_per_atom": 0, "magnetic_order": "antiferromagnetic"}, "notes_on_the_results": {"notes": ["By Löwdin's projections in the DFT code, Os's d orbitals hold 5.50 electrons, and dxy + dx²−y² − (dxz + dyz)/2 − dz² is +0.40, with z along the axis of Vzz. These counts move charge from anions to cations, so they compare only between sites with like neighbours, and to about 0.03 electron. A positive imbalance makes Vzz more positive, but uneven p orbitals, which aren't counted, often outweigh it.", "Where the asymmetry is near 1, Vzz's sign and axis say little.", "The remaining notes are on the crystal's structure and ground state.", "Without a U, the gap in r²SCAN of a compound with moments on an open d shell can be several times too narrow."]}, "run_times": {"this_property": ["r²SCAN single point with electric field gradients (24 atoms, 256 k-points, spin-polarised): 2.8 min on 16 vCPUs (Intel Xeon).", "r²SCAN single point (24 atoms, 256 k-points, spin-polarised): 42 s on 16 vCPUs (AMD EPYC).", "Together these used 56 vCPU-minutes."]}}